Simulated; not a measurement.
{"formula": "Ti4RuCu", "space_group": "P4/mmm", "property": "orbital make-up of the electronic states", "method": {"name": "r²SCAN, with Löwdin's projections of the states", "program": "our DFT code", "known_error": "In our tests on 61 crystals, our DFT code and VASP agreed within 0.05 eV on a centre and 1 point on a share nine times in ten, but another choice of orbitals often changes a share by 10 to 60% of itself, and typically moves a centre by 0.1 eV, or by 0.3 for an early metal's d and 0.7 for a metal's p."}, "notes": ["Our DFT code projects the states on free atoms' orbitals, made orthogonal by Löwdin's method, and our own script averages over energy, so counts and shares are approximate.", "A shell's centre is the mean energy of the middle 80% of its filled states, over all its element's atoms, and its marks are the means around their 10% and 90% points. Its count includes its share of the bonds, so a formally empty shell has one too.", "Energies are from the Fermi level, and states are counted down to −12 eV, or −17 for Ti 3d. A shell may have gaps between its marks, so its centre is a mean and needn't be a level. Weight in a distant band can pull a mark far out, and the centre too.", "Densities of states are of both spins, and are converged to about 5%, except beside narrow peaks and in dips. Those at the Fermi level are averaged over about 0.1 eV, so beside a steep edge they take in its tail.", "The rest of the states lies in shells that aren't named, such as most elements' outer s, or in no orbital, as between the atoms. Most metals' empty p shells aren't projected on, so their neighbours' counts and shares take in part of that weight."], "structure": {"cell": {"a": 3.023, "c": 10.017}, "sites": [["Ti", "2g", 0, 0, 0.3357], ["Ti", "2h", 0.5, 0.5, 0.1535], ["Ru", "1a", 0, 0, 0], ["Cu", "1d", 0.5, 0.5, 0.5]], "relaxed_in": "r²SCAN", "starting_structure": "a calculated one from the Alexandria database"}, "values": {"filled_shells": {"Ti 3d": {"electrons_per_atom": 2.9, "centre_eV": -1.37, "lower_mark_eV": -3.6, "upper_mark_eV": -0.3}, "Ru 4d": {"electrons_per_atom": 7.4, "centre_eV": -2.75, "lower_mark_eV": -4.1, "upper_mark_eV": -1.2}, "Cu 3d": {"electrons_per_atom": 9.7, "centre_eV": -3.4, "lower_mark_eV": -3.9, "upper_mark_eV": -2.5}}, "states_at_the_fermi_level_per_eV_per_atom": 0.63, "mean_states_per_eV_per_atom_in_ranges_from_the_fermi_level": {"−1.5 to 0 eV": 1.11, "−0.3 to 0 eV": 1.14, "0 to 0.3 eV": 0.55, "0 to 1.5 eV": 0.85}, "shares_at_the_fermi_level_percent": {"Ti 3d": 68, "Ru 4d": 7, "Cu 3d": 3, "the rest": 23}, "states_at_the_fermi_level_per_eV_per_atom_of_its_element": {"Ti 3d": 0.64, "Ru 4d": 0.28, "Cu 3d": 0.098}}, "ground_state": {"method": "r²SCAN", "program": "our DFT code", "energy_above_hull_meV_per_atom": 29, "magnetic_order": "none"}, "notes_on_the_results": {"notes": ["Within 1.5 eV of the Fermi level the density of states, per eV and atom and averaged over about 0.1 eV, is highest (2.07) at the upper end of that range. Within 1.5 eV of the Fermi level it is lowest (0.55) at +0.20 eV."]}, "run_times": {"this_property": ["Our DFT code, r²SCAN single point with density of states (6 atoms, 576 k-points, 3,388-point k-mesh for the density of states): 36 s on 4 vCPUs (AMD EPYC)."]}}